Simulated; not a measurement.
{"what": "Decomposition of Al(C2H5)2(acac) in the gas", "formula": "AlC9H17O2", "abbreviations": {"acac": "acetylacetonate, C5H7O2"}, "about": "The first step by which one uncharged molecule falls into two, in the gas, which competes with atomic layer deposition. Routes of several steps, chains of radicals, reactions between molecules and those on surfaces weren't searched, and any of them can be far faster. The molecule is a precursor, a co-reactant or a possible by-product of a cycle that deposits a conductor, and may never have been made. Formulas show which atoms are joined, and no multiple bonds.", "method": {"program": "The DFT code, in Gaussian basis sets, with all electrons and scalar relativity (X2C), but for the values that are marked as in plane waves.", "search": "The learned potential OrbMol-v2 searched each species' shapes, conformers and spins. It also ranked the breaking of every bond outside a ring, and the usual eliminations, in which an atom or group moves through a ring of up to six to another that then leaves. It sought the saddles of up to six with low products. DFT followed the loss of each ligand from a metal, and what the potential found likeliest of the rest. Retro-ene steps, those that break two bonds of a ring, and most within one alkyl group weren't searched.", "structures": "The lowest few forms of each low spin, and the saddles, were relaxed in PBE0-D3(BJ), which also gave the harmonic vibrations. That used x2c-TZVPPall on C and H, and the energies' basis on other atoms.", "energies": "Single points on those structures, each with a search for lower electronic states, in x2c-TZVPPall (quadruple zeta from K on) with added diffuse functions, and with no counterpoise correction. Open shells are unrestricted, and so is a singlet where that lowers it. Each species has the spin that is lowest in ωB97M-V, which is the main method, and a saddle has the molecule's. ωB97M(2) is a double hybrid, which can fail badly for a partly filled d shell.", "CCSD(T)": "On restricted Hartree–Fock orbitals, in x2c-TZVPPall, plus MP2's change on going to x2c-QZVPPall with added diffuse functions. Hf to Hg instead have cc-pwCVTZ-PP and cc-pwCVQZ-PP, with core potentials. The valence is correlated, with any shells just under it. It isn't extrapolated to a complete basis.", "plane_waves": "Four functionals that are used on metals' surfaces are shown for comparison, and enter no rate. They are PAW single points on the same structures and spins, with 10 Å or more between periodic images, and cutoffs centred on 510 or 570 eV. RPBE has no dispersion, and optB88-vdW is close kin to rev-vdW-DF2, so their agreement shows little.", "thermal_terms": "An ideal gas of rigid rotors with unscaled harmonic vibrations, in one conformer. The entropy of modes under about 100 cm⁻¹ is damped by Grimme's formula. All the methods share these terms, and the spin–orbit shift.", "charges_and_bond_orders": "Intrinsic charges come from the DFT code's own form of intrinsic atomic orbitals, and bond orders are Wiberg–Mayer indices in similar orbitals.", "rates": "A channel with a saddle has transition-state theory's rate, with no tunnelling. One without is a rough ceiling, as no path was calculated: the equilibrium constant, times the rate at which its products would rejoin at every collision of hard spheres 5 Å across. That ceiling and kT/h cap every channel. A barrier to rejoining, a change of spin or the need to line up can make the real rate lower by powers of ten. Each is then slowed to 100 Pa of N2 by Lindemann and Hinshelwood's formula, with strong collisions and harmonic states. They're forward rates alone, and an error of 10 kJ/mol changes one 8-fold at 300 °C. The shared entropies' error can be tenfold too, and isn't in the spread."}, "check_against_measurements": "On 36 measured main-group bond enthalpies (nearly all to H, halogens or alkyls, and none of them to Ga or In), ωB97M-V is off by a mean of 10 kJ/mol (3.1%), and passes the marks that were set beforehand. A check on 9 measured activation energies (of β-hydride elimination from alkyls of B, Al and Ga, and of the decay of SiH4, Si2H6 and GeH4) missed its marks, as only 5 gave a saddle in PBE0. With ωB97M-V added for such saddles, 9 of the same cases give one, and ωB97M-V is off by a mean of 10 kJ/mol (6.3%), and most on Si2H6, whose saddle lies under its products. Its changes between like molecules are 83% off, and too few are clear for a verdict. Those had too few cases like this molecule's fastest channel to check it. Against 5 measured rates of silanes' and aluminium alkyls' eliminations at high pressure, the rates were off by a mean factor of 18.1 in ωB97M-V, 19.8 in PBE0-D3(BJ) and 86.0 in r²SCAN-D4. As free-energy barriers, in ωB97M-V, 8 differences between them of over 0.2 eV (0.68 on average) were 29% off, and 100% had the right sign. So ωB97M-V missed our pass mark (tenfold, with differences under 50% off and 85% right in sign). No transition metal's rate was checked, nor the slowing at low pressure.", "searched": {"starts_of_the_molecule": 36, "channels_ranked_by_the_learned_potential": 18, "saddles_sought": 6, "saddles_that_it_found": 6}, "channels": [{"reaction": "Al(C2H5)2(acac) → Al(C2H5)(acac) + C2H5", "how": "a ligand leaves the metal", "products_less_the_molecule": {"enthalpy_at_298_K_kJ_per_mol": {"ωB97M-V": 312.4, "PBE0-D3(BJ)": 296.6, "r²SCAN-D4": 283.7, "ωB97M(2)": 316.9, "CCSD(T)": 303.5}, "agreement": "They agree on its sign, and span 33 kJ/mol, or 11% of ωB97M-V's.", "the_same_in_plane_waves": {"rev-vdW-DF2": 296.4, "r²SCAN+rVV10": 283.6, "optB88-vdW": 297.1, "RPBE": 263.7}, "PBE0-D3(BJ)_entropy_at_298_K_and_1_bar_J_per_mol_K": 194}, "ceiling_on_the_forward_rate_at_300_°C": {"log10_per_s_in_100_Pa_of_N2": {"ωB97M-V": -8.1, "PBE0-D3(BJ)": -6.7, "r²SCAN-D4": -5.5, "ωB97M(2)": -8.5, "CCSD(T)": -7.3}, "in_ωB97M-V": {"at_high_pressure": {"log10_per_s": -8.1, "Arrhenius_energy_kJ_per_mol": 315, "log10_of_the_prefactor_per_s": 20.6}, "log10_of_the_share_of_10_Pa_of_this_reactant_that_this_step_alone_would_split_at_equilibrium": -7.0}}}, {"reaction": "Al(C2H5)2(acac) → AlH(C2H5)(acac) + C2H4", "how": "H moves from C to Al through a ring of 4 atoms, and the bond between that Al and C breaks", "products_less_the_molecule": {"enthalpy_at_298_K_kJ_per_mol": {"ωB97M-V": 122.9, "PBE0-D3(BJ)": 135.4, "r²SCAN-D4": 128.2, "ωB97M(2)": 122.2, "CCSD(T)": 117.2}, "agreement": "They agree on its sign, and span 18 kJ/mol, or 15% of ωB97M-V's.", "the_same_in_plane_waves": {"rev-vdW-DF2": 113.9, "r²SCAN+rVV10": 129.0, "optB88-vdW": 112.7, "RPBE": 94.9}, "PBE0-D3(BJ)_entropy_at_298_K_and_1_bar_J_per_mol_K": 157}, "saddle": {"notes": "It's the lowest of 32 tries with the learned potential, refined in PBE0-D3(BJ). Only the potential's own saddle, which lies close by, was followed downhill to both sides.", "over_the_molecule": {"enthalpy_at_298_K_kJ_per_mol": {"ωB97M-V": 224.5, "PBE0-D3(BJ)": 217.6, "r²SCAN-D4": 206.6, "ωB97M(2)": 229.2, "CCSD(T)": 227.8}, "agreement": "They agree on its sign, and span 23 kJ/mol, or 10% of ωB97M-V's.", "the_same_in_plane_waves": {"rev-vdW-DF2": 199.8, "r²SCAN+rVV10": 206.7, "optB88-vdW": 202.3, "RPBE": 205.5}, "PBE0-D3(BJ)_entropy_at_298_K_and_1_bar_J_per_mol_K": -7}, "in_PBE0-D3(BJ)": {"imaginary_wavenumber_cm⁻¹": 632, "breaking": [{"bond": "C–H", "length_Å": 1.595, "PBE0_order": 0.34}, {"bond": "Al–C", "length_Å": 2.235, "PBE0_order": 0.33}], "forming": [{"bond": "Al–H", "length_Å": 1.693, "PBE0_order": 0.42}], "atoms_Å": "Al 0.000 0.000 0.000; C -1.121 0.680 -1.466; H -0.553 1.476 -1.962; H -1.980 1.192 -1.017; C -1.601 -0.338 -2.496; H -2.221 0.120 -3.274; H -0.763 -0.832 -2.993; H -2.197 -1.129 -2.033; C 0.412 2.006 0.894; H 0.008 1.934 1.893; H -0.017 2.745 0.232; C 1.672 1.476 0.613; H 2.270 1.050 1.411; H 1.682 0.089 -0.173; H 2.267 1.879 -0.198; C 0.540 -4.148 -0.416; H 0.479 -4.998 0.260; H -0.119 -4.308 -1.272; H 1.557 -4.067 -0.807; C 0.176 -2.860 0.247; O 0.141 -1.837 -0.490; C -0.112 -2.823 1.619; H -0.075 -3.738 2.190; C -0.511 -1.654 2.247; C -0.904 -1.657 3.687; H -1.923 -1.275 3.778; H -0.256 -0.972 4.238; H -0.845 -2.649 4.130; O -0.590 -0.516 1.665"}}, "forward_rate_at_300_°C": {"log10_per_s_in_100_Pa_of_N2": {"ωB97M-V": -7.6, "PBE0-D3(BJ)": -6.9, "r²SCAN-D4": -5.9, "ωB97M(2)": -8.0, "CCSD(T)": -7.9}, "in_ωB97M-V": {"at_high_pressure": {"log10_per_s": -7.6, "Arrhenius_energy_kJ_per_mol": 232, "log10_of_the_prefactor_per_s": 13.6}, "log10_of_the_share_of_10_Pa_of_this_reactant_that_this_step_alone_would_split_at_equilibrium": 0.0}}}, {"reaction": "Al(C2H5)2(acac) → Al(CH3C(O)CHC(CH2)O)(C2H5) + C2H6", "how": "H moves from C to C through a ring of 6 atoms, and the bond between that C and Al breaks", "products_less_the_molecule": {"enthalpy_at_298_K_kJ_per_mol": {"ωB97M-V": 94.0, "PBE0-D3(BJ)": 99.5, "r²SCAN-D4": 100.0, "ωB97M(2)": 90.4, "CCSD(T)": 79.2}, "agreement": "They agree on its sign, and span 21 kJ/mol, or 22% of ωB97M-V's.", "the_same_in_plane_waves": {"rev-vdW-DF2": 87.0, "r²SCAN+rVV10": 100.4, "optB88-vdW": 90.4, "RPBE": 64.6}, "PBE0-D3(BJ)_entropy_at_298_K_and_1_bar_J_per_mol_K": 145}, "saddle": {"notes": "It's the lowest of 24 tries with the learned potential, refined in PBE0-D3(BJ). Only the potential's own saddle, which lies close by, was followed downhill to both sides.", "over_the_molecule": {"enthalpy_at_298_K_kJ_per_mol": {"ωB97M-V": 223.3, "PBE0-D3(BJ)": 210.9, "r²SCAN-D4": 206.0, "ωB97M(2)": 226.1, "CCSD(T)": 220.8}, "agreement": "They agree on its sign, and span 20 kJ/mol, or 9% of ωB97M-V's.", "the_same_in_plane_waves": {"rev-vdW-DF2": 198.5, "r²SCAN+rVV10": 204.2, "optB88-vdW": 206.2, "RPBE": 218.2}, "PBE0-D3(BJ)_entropy_at_298_K_and_1_bar_J_per_mol_K": -23}, "in_PBE0-D3(BJ)": {"imaginary_wavenumber_cm⁻¹": 1443, "breaking": [{"bond": "C–H", "length_Å": 1.459, "PBE0_order": 0.38}, {"bond": "Al–C", "length_Å": 2.152, "PBE0_order": 0.44}], "forming": [{"bond": "C–H", "length_Å": 1.462, "PBE0_order": 0.39}], "atoms_Å": "Al 0.000 0.000 0.000; C -1.087 1.119 -1.162; H -1.277 2.077 -0.665; H -2.072 0.650 -1.261; C -0.486 1.361 -2.549; H -1.125 1.989 -3.175; H 0.486 1.858 -2.489; H -0.329 0.423 -3.088; C 2.054 0.636 0.095; H 1.407 1.537 -0.019; H 2.697 0.738 -0.784; C 2.836 0.831 1.394; H 2.163 0.855 2.253; H 3.534 0.007 1.555; H 3.413 1.758 1.398; C 2.379 -2.262 0.010; H 3.160 -2.591 0.684; H 2.540 -2.409 -1.053; H 2.162 -0.820 0.043; C 1.068 -2.191 0.470; O 0.171 -1.741 -0.374; C 0.737 -2.181 1.876; H 1.222 -2.882 2.539; C -0.023 -1.178 2.407; C -0.358 -1.132 3.857; H -1.445 -1.097 3.969; H 0.037 -0.214 4.299; H 0.031 -1.993 4.396; O -0.472 -0.148 1.719"}}, "forward_rate_at_300_°C": {"log10_per_s_in_100_Pa_of_N2": {"ωB97M-V": -8.2, "PBE0-D3(BJ)": -7.1, "r²SCAN-D4": -6.6, "ωB97M(2)": -8.5, "CCSD(T)": -8.0}, "in_ωB97M-V": {"at_high_pressure": {"log10_per_s": -8.2, "Arrhenius_energy_kJ_per_mol": 232, "log10_of_the_prefactor_per_s": 13.0}, "log10_of_the_share_of_10_Pa_of_this_reactant_that_this_step_alone_would_split_at_equilibrium": 0.0}}}, {"reaction": "Al(C2H5)2(acac) → Al(C2H5)2 + acac", "how": "a ligand leaves the metal", "products_less_the_molecule": {"enthalpy_at_298_K_kJ_per_mol": {"ωB97M-V": 585.4, "PBE0-D3(BJ)": 559.2, "r²SCAN-D4": 564.3, "ωB97M(2)": 580.4, "CCSD(T)": 577.5}, "agreement": "They agree on its sign, and span 26 kJ/mol, or 4% of ωB97M-V's.", "the_same_in_plane_waves": {"rev-vdW-DF2": 551.4, "r²SCAN+rVV10": 568.2, "optB88-vdW": 556.7, "RPBE": 489.9}, "PBE0-D3(BJ)_entropy_at_298_K_and_1_bar_J_per_mol_K": 227}, "ceiling_on_the_forward_rate_at_300_°C": {"log10_per_s_in_100_Pa_of_N2": {"ωB97M-V": -31.6, "PBE0-D3(BJ)": -29.2, "r²SCAN-D4": -29.7, "ωB97M(2)": -31.1, "CCSD(T)": -30.9}, "in_ωB97M-V": {"at_high_pressure": {"log10_per_s": -31.6, "Arrhenius_energy_kJ_per_mol": 585, "log10_of_the_prefactor_per_s": 21.8}, "log10_of_the_share_of_10_Pa_of_this_reactant_that_this_step_alone_would_split_at_equilibrium": -18.6}}}], "these_channels_together": {"conditions": "10 Pa of the vapour in 100 Pa of N2. In ωB97M-V at 300 °C the fastest is Al(C2H5)2(acac) → AlH(C2H5)(acac) + C2H4, which has the rate of its saddle. It's for single molecules, with no oligomer counted.", "fastest_of_them_at_300_°C": {"ωB97M-V": "Al(C2H5)2(acac) → AlH(C2H5)(acac) + C2H4", "PBE0-D3(BJ)": "Al(C2H5)2(acac) → Al(C2H5)(acac) + C2H5", "r²SCAN-D4": "Al(C2H5)2(acac) → Al(C2H5)(acac) + C2H5", "ωB97M(2)": "Al(C2H5)2(acac) → AlH(C2H5)(acac) + C2H4", "CCSD(T)": "Al(C2H5)2(acac) → Al(C2H5)(acac) + C2H5"}, "log10_of_the_forward_rate_per_s": {"100 °C": {"ωB97M-V": -18.7, "PBE0-D3(BJ)": -17.5, "r²SCAN-D4": -16.2, "ωB97M(2)": -19.3, "CCSD(T)": -18.9}, "200 °C": {"ωB97M-V": -11.9, "PBE0-D3(BJ)": -11.0, "r²SCAN-D4": -9.9, "ωB97M(2)": -12.4, "CCSD(T)": -12.0}, "300 °C": {"ωB97M-V": -7.4, "PBE0-D3(BJ)": -6.4, "r²SCAN-D4": -5.4, "ωB97M(2)": -7.8, "CCSD(T)": -7.1}, "400 °C": {"ωB97M-V": -3.7, "PBE0-D3(BJ)": -2.6, "r²SCAN-D4": -1.6, "ωB97M(2)": -4.1, "CCSD(T)": -3.2}}, "spread_across_methods_in_powers_of_ten": {"100 °C": 3.1, "200 °C": 2.5, "300 °C": 2.4, "400 °C": 2.5}, "°C_at_which_the_forward_rate_reaches_0.01_per_s": {"ωB97M-V": 455, "PBE0-D3(BJ)": 420, "r²SCAN-D4": 390, "ωB97M(2)": 465, "CCSD(T)": 435}, "°C_at_which_Al(C2H5)2(acac) → AlH(C2H5)(acac) + C2H4_alone_would_split_1%_of_10_Pa_of_its_reactant_at_equilibrium": {"ωB97M-V": 120, "PBE0-D3(BJ)": 160, "r²SCAN-D4": 135, "ωB97M(2)": 115, "CCSD(T)": 100}}, "species": [{"species": "Al(C2H5)2(acac)", "spin_in_ωB97M-V": "singlet", "in_PBE0-D3(BJ)": {"ligands": [{"ligand": "C2H5", "count": 2, "distances_Å": {"Al–C": [1.963]}, "summed_bond_order": 0.77, "intrinsic_charge_e": -0.42}, {"ligand": "acac", "count": 1, "distances_Å": {"Al–O": [1.847, 1.847]}, "summed_bond_order": 0.96, "intrinsic_charge_e": -0.38}], "centre's_charge_e": {"intrinsic": 1.21, "Bader": 2.41}, "dipole_moment_D": 4.23, "highest_filled_level_eV": -6.25, "orbital_gap_eV": 4.36, "zero_point_energy_kJ_per_mol": 638.0, "entropy_at_298_K_J_per_mol_K": 522, "atoms_Å": "Al 0.000 0.000 0.000; C -1.533 0.341 -1.177; H -1.168 0.601 -2.178; H -2.062 1.237 -0.829; C -2.512 -0.831 -1.274; H -3.360 -0.625 -1.935; H -2.022 -1.731 -1.656; H -2.927 -1.088 -0.295; C 1.442 1.286 0.349; H 1.008 2.218 0.732; H 1.914 1.566 -0.601; C 2.505 0.774 1.321; H 2.072 0.525 2.294; H 2.985 -0.136 0.948; H 3.302 1.501 1.504; C 1.446 -3.854 -0.450; H 1.415 -4.750 0.166; H 0.978 -4.056 -1.415; H 2.483 -3.580 -0.650; C 0.754 -2.697 0.190; O 0.758 -1.615 -0.479; C 0.154 -2.839 1.442; H 0.206 -3.800 1.930; C -0.509 -1.798 2.094; C -1.127 -2.021 3.433; H -2.195 -1.798 3.373; H -0.695 -1.315 4.145; H -0.986 -3.037 3.794; O -0.634 -0.625 1.618"}}, {"species": "Al(C2H5)(acac)", "spin_in_ωB97M-V": "doublet", "in_PBE0-D3(BJ)": {"ligands": [{"ligand": "C2H5", "count": 1, "distances_Å": {"Al–C": [1.935]}, "summed_bond_order": 0.86, "intrinsic_charge_e": -0.33}, {"ligand": "acac", "count": 1, "distances_Å": {"Al–O": [1.709, 1.709]}, "summed_bond_order": 1.45, "intrinsic_charge_e": -1.08}], "centre's_charge_e": {"intrinsic": 1.4, "Bader": 2.41}, "atoms_Å": "Al 0.000 0.000 0.000; C -0.283 1.659 -0.955; H 0.271 1.604 -1.899; H -1.337 1.694 -1.253; C 0.093 2.923 -0.180; H -0.461 3.004 0.757; H -0.113 3.825 -0.761; H 1.154 2.938 0.078; C 0.882 -1.318 3.669; H 0.091 -0.812 4.234; H 1.804 -0.754 3.846; H 1.008 -2.322 4.075; C 0.556 -1.362 2.224; O 0.388 -0.128 1.659; C 0.424 -2.531 1.489; H 0.577 -3.455 2.033; C 0.121 -2.660 0.142; C 0.003 -3.957 -0.564; H 0.185 -4.792 0.112; H 0.717 -4.019 -1.393; H -0.995 -4.076 -1.002; O -0.098 -1.573 -0.660"}}, {"species": "C2H5", "spin_in_ωB97M-V": "doublet", "in_PBE0-D3(BJ)": {"bond_lengths_Å": {"C–H": [1.08, 1.09, 1.1], "C–C": [1.48]}, "atoms_Å": "C 0.000 0.000 0.000; H -0.534 0.409 0.847; H -0.582 -0.301 -0.861; C 1.445 -0.302 0.085; H 1.968 0.394 0.744; H 1.925 -0.270 -0.895; H 1.629 -1.309 0.488"}}, {"species": "Al(C2H5)2", "spin_in_ωB97M-V": "doublet", "in_PBE0-D3(BJ)": {"ligands": [{"ligand": "C2H5", "count": 2, "distances_Å": {"Al–C": [1.984]}, "summed_bond_order": 0.85, "intrinsic_charge_e": -0.35}], "centre's_charge_e": {"intrinsic": 0.71, "Bader": 1.47}, "atoms_Å": "Al 0.000 0.000 0.000; C -1.220 0.244 1.545; H -0.840 -0.403 2.347; H -2.203 -0.171 1.297; C -1.346 1.685 2.040; H -0.376 2.104 2.318; H -1.764 2.341 1.272; H -1.996 1.764 2.917; C 1.224 1.495 -0.439; H 1.787 1.693 0.484; H 0.583 2.378 -0.569; C 2.173 1.340 -1.622; H 2.839 0.484 -1.492; H 2.802 2.222 -1.766; H 1.628 1.175 -2.554"}}, {"species": "acac", "spin_in_ωB97M-V": "doublet", "in_PBE0-D3(BJ)": {"bond_lengths_Å": {"C–H": [1.08, 1.09], "C–C": [1.46, 1.5], "C–O": [1.22]}, "atoms_Å": "C 0.000 0.000 0.000; H -0.935 0.480 0.280; H 0.037 -1.022 0.381; H 0.848 0.515 0.453; C 0.118 0.008 -1.492; O -0.749 0.499 -2.202; C 1.276 -0.571 -2.166; H 1.235 -0.497 -3.248; C 2.431 -1.211 -1.556; C 3.485 -1.723 -2.500; H 3.055 -2.457 -3.186; H 4.295 -2.178 -1.937; H 3.875 -0.906 -3.112; O 2.542 -1.328 -0.346"}}, {"species": "Al(CH3C(O)CHC(CH2)O)(C2H5)", "spin_in_ωB97M-V": "singlet", "in_PBE0-D3(BJ)": {"ligands": [{"ligand": "C2H5", "count": 1, "distances_Å": {"Al–C": [1.934]}, "summed_bond_order": 0.86, "intrinsic_charge_e": -0.32}, {"ligand": "CH3C(O)CHC(CH2)O", "count": 1, "distances_Å": {"Al–O": [1.699, 1.716]}, "summed_bond_order": 1.44, "intrinsic_charge_e": -1.08}], "centre's_charge_e": {"intrinsic": 1.4, "Bader": 2.41}, "atoms_Å": "Al 0.000 0.000 0.000; C 0.494 -1.606 0.956; H 1.188 -1.319 1.754; H 1.090 -2.229 0.279; C -0.680 -2.405 1.526; H -0.337 -3.297 2.056; H -1.268 -1.813 2.230; H -1.365 -2.733 0.742; C -3.120 2.143 -1.038; H -3.928 1.569 -0.607; H -3.351 3.050 -1.578; C -1.851 1.740 -0.906; O -1.577 0.593 -0.221; C -0.731 2.482 -1.472; H -0.994 3.384 -2.007; C 0.578 2.177 -1.405; C 1.641 3.014 -2.025; H 2.208 2.422 -2.748; H 1.224 3.885 -2.526; H 2.348 3.346 -1.260; O 1.082 1.084 -0.775"}}, {"species": "C2H6", "spin_in_ωB97M-V": "singlet", "in_PBE0-D3(BJ)": {"bond_lengths_Å": {"C–H": [1.09], "C–C": [1.52]}, "atoms_Å": "C 0.000 0.000 0.000; H -0.835 0.075 -0.699; H 0.750 -0.650 -0.455; H 0.440 0.995 0.092; C -0.451 -0.534 1.348; H -0.893 -1.528 1.256; H -1.201 0.117 1.803; H 0.384 -0.609 2.047"}}, {"species": "AlH(C2H5)(acac)", "spin_in_ωB97M-V": "singlet", "in_PBE0-D3(BJ)": {"ligands": [{"ligand": "C2H5", "count": 1, "distances_Å": {"Al–C": [1.96]}, "summed_bond_order": 0.78, "intrinsic_charge_e": -0.42}, {"ligand": "acac", "count": 1, "distances_Å": {"Al–O": [1.842, 1.842]}, "summed_bond_order": 0.96, "intrinsic_charge_e": -0.38}, {"ligand": "H", "count": 1, "distances_Å": {"Al–H": [1.589]}, "summed_bond_order": 0.88, "intrinsic_charge_e": -0.27}], "centre's_charge_e": {"intrinsic": 1.07, "Bader": 2.4}, "atoms_Å": "Al 0.000 0.000 0.000; C 0.358 0.483 -1.866; H 0.905 1.433 -1.891; H -0.594 0.693 -2.369; C 1.131 -0.583 -2.643; H 0.590 -1.534 -2.667; H 1.321 -0.299 -3.683; H 2.105 -0.785 -2.187; C 3.282 -1.870 1.679; H 3.512 -2.900 1.942; H 3.368 -1.236 2.563; H 4.011 -1.506 0.953; C 1.913 -1.720 1.106; O 1.577 -0.535 0.787; C 1.087 -2.834 0.950; H 1.464 -3.799 1.252; C -0.206 -2.759 0.431; C -1.039 -3.990 0.303; H -1.322 -4.118 -0.744; H -0.524 -4.880 0.654; H -1.963 -3.853 0.868; O -0.755 -1.679 0.043; H -0.786 0.953 0.999"}}, {"species": "C2H4", "spin_in_ωB97M-V": "singlet", "in_PBE0-D3(BJ)": {"bond_lengths_Å": {"C–H": [1.08], "C–C": [1.32]}, "atoms_Å": "C 0.000 0.000 0.000; H 0.339 -0.491 0.905; H 0.673 0.726 -0.442; C -1.177 -0.274 -0.539; H -1.516 0.216 -1.444; H -1.849 -1.000 -0.097"}}], "relaxed_again_in_plane_waves": {"method": "From the same search, relaxed in rev-vdW-DF2 with the spin held, and with vibrations by finite differences. Its entropy is harmonic, at 1 bar, with softer modes raised to 50 cm⁻¹.", "species": [{"species": "Al(C2H5)2(acac)", "in_rev-vdW-DF2": {"spin": "singlet", "entropy_at_298_K_J_per_mol_K": 549, "wavenumbers_cm⁻¹_(imaginary_as_negative)": "29 36 38 72 72 82 93 113 145 155 164 220 226 233 257 313 334 342 407 464 542 563 575 594 620 632 649 679 774 891 906 924 936 937 937 977 986 1003 1006 1018 1021 1181 1183 1187 1214 1220 1278 1346 1349 1358 1360 1394 1397 1400 1419 1420 1430 1444 1448 1448 1459 1462 1527 1565 2904 2906 2912 2914 2934 2936 2955 2955 2961 2962 2974 2975 3011 3011 3057 3058 3122"}}]}, "run_times": ["search over shapes, conformers and spins, with the learned potential OrbMol-v2 (29 atoms): 164 s on 16 vCPUs (AMD EPYC).", "rev-vdW-DF2 relaxations and vibrations in plane waves, in the DFT code (29 atoms): 2,229 s on 16 vCPUs (AMD EPYC).", "single points in four functionals in plane waves, in the DFT code, 6 runs (21 to 29 atoms): 78 to 274 s each on 16 vCPUs (AMD EPYC).", "PBE0-D3(BJ) relaxations and vibrations, in the DFT code (29 atoms): 162 s on 16 vCPUs (AMD EPYC).", "single points in four functionals, with PBE0's charges and bond orders, in the DFT code, 3 runs (29 atoms): 81 to 154 s each on 16 vCPUs (AMD EPYC).", "survey of the ways to fall apart, with the learned potential OrbMol-v2 (29 atoms): 127 s on 16 vCPUs (AMD EPYC).", "CCSD(T) in a triple-zeta basis, and MP2 in a quadruple-zeta one, in the DFT code, 2 runs (29 atoms): 39 to 41 s each on one H200.", "search over shapes, conformers and spins, with the learned potential OrbMol-v2, 8 runs (6 to 23 atoms): 13 to 189 s each on 4 vCPUs (AMD EPYC, Intel Xeon).", "PBE0-D3(BJ) relaxations and vibrations, in the DFT code, 3 runs (21 to 23 atoms): 318 to 379 s each on 8 vCPUs (AMD EPYC).", "single points in four functionals, with PBE0's charges and bond orders, in the DFT code, 3 runs (21 to 23 atoms): 100 to 158 s each on 8 vCPUs (AMD EPYC).", "CCSD(T) in a triple-zeta basis, and MP2 in a quadruple-zeta one, in the DFT code, 2 runs (22 to 29 atoms): 50 to 60 s each on one H100.", "single points in four functionals in plane waves, in the DFT code, in which at least one calculation stopped for want of memory, 2 runs (21 to 22 atoms): 114 to 135 s each on 8 vCPUs (AMD EPYC).", "PBE0-D3(BJ) relaxations and vibrations, in the DFT code, 5 runs (6 to 15 atoms): 13 to 181 s each on 4 vCPUs (AMD EPYC).", "single points in four functionals, with PBE0's charges and bond orders, in the DFT code, 5 runs (6 to 15 atoms): 10 to 95 s each on 4 vCPUs (AMD EPYC).", "CCSD(T) in a triple-zeta basis, and MP2 in a quadruple-zeta one, in the DFT code, 3 runs (6 to 8 atoms): 8 to 9 s each on 4 vCPUs (AMD EPYC).", "single points in four functionals in plane waves, in the DFT code, 6 runs (6 to 23 atoms): 52 to 193 s each on 8 vCPUs (AMD EPYC).", "CCSD(T) in a triple-zeta basis, and MP2 in a quadruple-zeta one, in the DFT code, 2 runs (14 to 15 atoms): 203 to 371 s each on 16 vCPUs (AMD EPYC).", "search for a saddle point, with the learned potential OrbMol-v2, 6 runs (29 atoms): 426 to 1,283 s each on 16 vCPUs (AMD EPYC).", "CCSD(T) in a triple-zeta basis, and MP2 in a quadruple-zeta one, in the DFT code, 2 runs (21 to 23 atoms): 448 to 604 s each on 32 vCPUs (AMD EPYC).", "PBE0-D3(BJ) saddle search and vibrations, in the DFT code, 2 runs (29 atoms): 156 to 174 s each on 16 vCPUs (AMD EPYC)."]}